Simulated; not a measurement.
{"formula": "Al2GeSe", "space_group": "I-42d", "property": "infrared spectrum", "method": {"name": "r²SCAN, from the harmonic vibrations at Γ and the Born charges", "program": "dft", "known_error": "In our tests of r²SCAN on 200 measured infrared and Raman lines of 41 crystals, half of the frequencies were within 1.6% and nine in ten within 7%, soft ones worst, but no intensity was compared with a measurement."}, "notes": ["By symmetry, the optical modes are A1 + 3B1, seen in Raman spectra alone; 3B2 + 6E, seen in both Raman and infrared spectra; and 2A2, seen in neither.", "The lines are at their harmonic, transverse frequencies. Stability away from Γ wasn't calculated. Only some are described one by one, mostly the strongest. Intensities are areas, averaged over directions and for a mole of the formula as it's written. A relative one has the largest as 100. Brackets give the direction of the field that is absorbed. Only the main shares of the kinetic energy are given. A line with no motion named may still stretch bonds.", "The remaining notes are on the crystal's structure and ground state.", "The gap in r²SCAN is typically 20 to 30% too narrow, by our tests."], "values": {"infrared_active_lines": 9, "strongest_line_cm-1": 313, "its_intensity_km_per_mol": 407, "total_intensity_km_per_mol": 1394, "highest_polar_longitudinal_frequency_cm-1": 414, "lines": [{"frequency_cm-1": 94, "symmetry": "E (⊥ c)", "relative_intensity": 0, "raman_active": true, "kinetic_energy": "Ge 38%, Se 32%, Al 29%"}, {"frequency_cm-1": 171, "symmetry": "E (⊥ c)", "relative_intensity": 10, "raman_active": true, "kinetic_energy": "Se 60%, Ge 36%"}, {"frequency_cm-1": 236, "symmetry": "E (⊥ c)", "relative_intensity": 46, "raman_active": true, "kinetic_energy": "Al 63%, Se 35%", "motion": "stretches Al–Se"}, {"frequency_cm-1": 242, "symmetry": "B2 (∥ c)", "relative_intensity": 53, "raman_active": true, "kinetic_energy": "Al 78%, Se 22%", "motion": "stretches Al–Se"}, {"frequency_cm-1": 313, "symmetry": "E (⊥ c)", "relative_intensity": 100, "raman_active": true, "kinetic_energy": "Al 69%, Ge 27%", "motion": "stretches Al–Ge and Al–Se"}, {"frequency_cm-1": 380, "symmetry": "E (⊥ c)", "relative_intensity": 73, "raman_active": true, "kinetic_energy": "Al 75%, Ge 25%", "motion": "stretches Al–Ge"}, {"frequency_cm-1": 395, "symmetry": "B2 (∥ c)", "relative_intensity": 59, "raman_active": true, "kinetic_energy": "Al 76%, Ge 24%", "motion": "stretches Al–Ge"}], "all_absorbing_lines_cm-1": [94, 119, 128, 171, 236, 242, 313, 380, 395], "their_relative_intensities": [0, 0, 1, 10, 46, 53, 100, 73, 59]}, "structure": {"cell": {"a": 5.723, "c": 11.576}, "sites": [["Al", "8d", 0.2316, 0.25, 0.125], ["Ge", "4a", 0, 0, 0], ["Se", "4b", 0, 0, 0.5]], "relaxed_in": "r²SCAN", "starting_structure": "a calculated one from the Alexandria database"}, "ground_state": {"method": "r²SCAN", "program": "dft", "energy_above_hull_meV_per_atom": 13, "magnetic_order": "none"}, "notes_on_the_results": {"notes": ["The Born charges, as means over directions and each element's atoms, are 2.17 for Al, −1.67 for Ge and −2.67 for Se."]}, "run_times": {"this_property": ["r²SCAN DFPT Γ-point phonons, permittivity and Born charges with their ground state (8 atoms, 75 k-points, 672-point k-mesh for the field's response in a reduced basis): 2.0 min on 16 vCPUs (AMD EPYC)."]}}